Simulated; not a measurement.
{"formula": "ScV2Al20", "space_group": "Fd-3m", "property": "dilute substitutional solute", "of": {"solute": "Mn"}, "method": {"name": "r²SCAN supercell, relaxed in a fixed cell and corrected for its strain", "program": "dft", "known_error": "In pure non-magnetic metals, plain r²SCAN missed 22 measured heats of solution by 0.13 eV on average and up to 0.5, 32 changes of volume by 0.6 Å³ and up to 3.8, with transition metals' the worst, and 18 bindings with a vacancy by 0.07 eV and up to 0.2, and all three heats at saturation were 0.3 to 0.7 eV too high; no compound was checked."}, "notes": ["One atom of Mn took the place of one of Al or V or Sc in a supercell of 92 atoms that repeats every 10.1 Å, and the atoms were relaxed in the fixed cell. Each of five unlike sites was calculated.", "An element's sites are numbered in the order in which the structure lists them."], "values": {"replaces": "Al", "site": ["Al", "16c", 0, 0, 0], "heat_of_solution_from_its_element_eV": -0.62, "chemical_potential_of_the_replaced_atom_for_that_heat_from_its_element_eV": 0.0, "heat_of_solution_at_saturation_eV": 0.31, "change_of_volume_Å3_per_solute_atom": -2.1, "solute_moment_μB": 3.8}, "structure": {"origin_choice": 2, "cell": {"a": 14.323}, "sites": [["Sc", "8a", 0.125, 0.125, 0.125], ["V", "16d", 0.5, 0.5, 0.5], ["Al", "16c", 0, 0, 0], ["Al", "48f", 0.4862, 0.125, 0.125], ["Al", "96g", 0.0594, 0.0594, 0.3244]], "relaxed_in": "r²SCAN", "starting_structure": "a measured one from the Crystallography Open Database"}, "ground_state": {"method": "r²SCAN", "program": "dft", "energy_above_hull_meV_per_atom": 17, "magnetic_order": "none"}, "notes_on_the_results": {"notes": ["Its heat of solution on Al1 is −0.62 eV, counted from antiferromagnetic δ-Mn (space group Im-3m, lower in r²SCAN than its usual form), so dissolving it gives off heat. That is for the growth of the host that favours the solute most, with a chemical potential, counted from the element at 0 K, of 0.00 eV for Al, in equilibrium with elemental Al. The heat would be −0.60 eV on Al3, −0.49 eV on V, −0.42 eV on Al2 and 0.17 eV on Sc, in the growth that favours each. At saturation the heat on Al1 is 0.31 eV, with chemical potentials, counted from the elements at 0 K, of −0.93 eV for Mn and 0.00 eV for Al, in equilibrium with elemental Al and solid Mn₃Al₁₀ from the Materials Project. The higher the heat at saturation, the less dissolves.", "With the Mn on Al1, relaxing moves the nearest atoms: 12 Al by 0.05 Å inwards; 2 Sc by 0.12 Å outwards. The Mn stays on the site, and as nearest neighbours has 12 Al at 3.01 Å and 2 Sc at 3.22 Å. By the cell's stress and the host's bulk modulus, each atom of Mn would shrink the crystal by 2.1 Å³, or 13% of a mean atom's volume. The Mn has a moment of 3.80 μB. A real solute's may fluctuate or be screened, which this calculation can't show, and its size and heat depend on it. The cell has a net moment of 2.90 μB, along the solute's. The host's largest moments, up to 0.12 μB, are on 1 V at 7.2 Å from the solute's site.", "On Al3 the Mn would change the volume by −3.2 Å³, has a moment of 3.11 μB, and has 10 Al at 2.59 to 2.90 Å, 1 V at 2.89 Å and 1 Sc at 3.20 Å. On V it would change the volume by −1.4 Å³, has a moment of 2.48 μB, and has 12 Al at 2.52 to 2.81 Å. On Al2 it would change the volume by −2.5 Å³, has a moment of 2.90 μB, and has 2 V at 2.61 Å and 10 Al at 2.61 to 2.74 Å. On Sc it would change the volume by −0.1 Å³, has a moment of 4.34 μB, and has 16 Al at 3.02 to 3.13 Å.", "No site between the atoms was calculated. Each cell was relaxed again after the Mn had been pushed 0.3 Å off its place, so that no symmetry could hold it. That gained no more than 0.02 eV. A lower form may still have been missed. Zero-point motion and the entropy of vibrations are left out."]}, "run_times": {"this_property": ["Choice of a supercell: 2 s on 16 vCPUs (AMD EPYC).", "r²SCAN single point, 13 runs: from 14 s (46 atoms, 192 k-points) to 6.4 min (92 atoms, 96 k-points, spin-polarised) on 16 vCPUs, summing to 22 min.", "r²SCAN relaxation in a fixed cell, 20 runs (92 atoms, 18 k-points): from 26 s (4 steps) to 2.7 min (spin-polarised, 6 steps) on 16 vCPUs, summing to 28 min.", "Together these used 13 vCPU-hours.", "Its runs, timed or not, include those on the perfect crystal, but not any shared ones behind its elements' energies and its competing phases."]}}